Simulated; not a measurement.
{"formula": "Sc3Au4Ga4", "space_group": "Immm", "property": "optical response and colour of a metal", "method": {"name": "r²SCAN", "program": "dft", "known_error": "In our tests on 21 metals, its reflectance near 633 nm missed the measured one by 4 percentage points in the median, but by 19 to 28 in copper, TiN and AuAl₂, and in an earlier test by 38 in VN."}, "notes": ["The spectrum is that of independent particles, without local fields or spin–orbit coupling. The free electrons' damping isn't calculated, but taken as 0.1 eV. The transitions between bands are smeared by 0.1 eV, and their lifetimes, which would smooth peaks and dips, are left out.", "A reflectance is a flat surface's at normal incidence, and the colour is that of its mirror reflection in daylight. They and ε are means over polarisations. The film is free-standing and has that mean ε, and the sunlight is AM1.5G. The sphere is far smaller than the wavelength, and a value for a range is a mean over photon energy. The dip is the lowest clear local minimum from 390 to 750 nm, and its place is only rough.", "r²SCAN puts the filled d bands of Au too high, so any transitions from them begin too low, in a true metal by some tenths of an eV.", "The lowest plasmon is taken as the first energy at which ε₁ rises through zero with an ε₂ under 2, or under 5 if that zero is sharp. The strongest peak of energy loss can lie far higher. Over 8 eV ε₁ often grazes zero, so the plasmon can be many eV wide, and another zero could have counted. Its energy hasn't been tested against measurement."], "structure": {"cell": {"a": 3.306, "b": 4.475, "c": 26.964}, "sites": [["Sc", "2a", 0, 0, 0], ["Sc", "4j", 0.5, 0, 0.3609], ["Au", "4i", 0, 0, 0.2709], ["Au", "4j", 0.5, 0, 0.0913], ["Ga", "4i", 0, 0, 0.454], ["Ga", "4j", 0.5, 0, 0.1851]], "relaxed_in": "r²SCAN", "starting_structure": "a calculated one from the Alexandria database"}, "values": {"unscreened_plasma_energy_of_free_electrons_eV": 4.14, "least_unscreened_plasma_energy_over_polarisations_eV": 2.4, "polarisation_of_plasmon_and_onset": "along a", "lowest_plasmon_eV": 12.49, "interband_onset_eV": null, "reflectance_percent": {"450 nm": 49, "550 nm": 47, "633 nm": 49, "650 nm": 50}, "permittivity_at_633_nm": {"ε1": 0.8, "ε2": 15}, "dip_in_reflectance": {"wavelength_nm": 580, "reflectance_percent": 47}, "interband_ε2": {"0.5 eV": 45, "0.75 eV": 32, "1 eV": 34, "1.25 eV": 32, "1.5 eV": 22, "2 eV": 14, "3 eV": 15, "5 eV": 8.3}, "colour_CIELAB": {"L*": 74, "a*": 1, "b*": -2, "C*": 2}, "sunlight_absorbed_by_an_opaque_piece_percent": 43, "daylight_through_a_10_nm_film_percent": 28, "width_of_hyperbolic_range_eV": 0.0, "absorption_of_a_small_sphere_in_water_um2_per_um3": {"400 to 700 nm": 15, "700 to 1350 nm": 5.7}, "mean_interband_ε2_from_800_to_2500_nm": 32}, "ground_state": {"method": "r²SCAN", "program": "dft", "energy_above_hull_meV_per_atom": 46, "magnetic_order": "none"}, "notes_on_the_results": {"notes": ["The free electrons' plasma energy is 4.14 eV (5.6 along a, 3.7 along b and 2.4 along c). The plasmon is given for light polarised along a, where the crystal conducts best. That polarisation's ε₁ first rises through zero at 2.14 eV, but with an ε₂ of 12 that is too damped to count as a plasmon. The lowest zero that is sharp, or has little loss, is the plasmon at 12.49 eV.", "For light polarised along a, the ε₂ of the transitions between bands is already over 1 at 0.3 eV, the lowest energy that is looked at, so no onset is given. A clear window, in which it stays under 1 just above the plasmon, is looked for only where the plasmon lies under 5 eV.", "At 633 nm, by axis, ε is −2.3 + 12i along a, 5.4 + 16i along b and −0.67 + 16i along c. Depending on the polarisation, it reflects 50% along a, 46% along b and 51% along c, a contrast of 6 points by the unrounded values.", "The absorption of a small sphere of it in water has no strong, clear peak between 0.5 and 5 eV, but rises to 65 μm² per μm³ by 5 eV. The sphere's plasmon needs ε₁ near −3.5 and a small ε₂.", "From 2.60 eV to 3.65 eV, ε₁ is negative for one polarisation and positive for another, and that is the widest of several such stretches. But to count as hyperbolic it has to be larger in size than ε₂ in both, and no such range is 0.05 eV wide. Within that stretch it comes nearest at 2.88 eV, where ε is −2.1 + 12i along a, 3.2 + 18i along b and 0.74 + 17i along c."]}, "run_times": {"this_property": ["r²SCAN single point with independent-particle optics (11 atoms, 320 k-points, 160-point k-mesh for the optics, 159 bands, k·p interpolation between the k-points): 2.8 min on 4 vCPUs (AMD EPYC)."]}}